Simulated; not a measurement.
{"formula": "CaCu2S2", "space_group": "P-3m1", "property": "point defect", "of": {"defect": "S vacancy"}, "method": {"name": "DD-RSH-CAM supercell at one k-point, with the atoms held where r²SCAN left them after a search in PBEsol, and corrected for its size", "program": "VASP 6.6.1, with our DFT code for the band gap and the permittivities, and pydefect 0.10.1 for the correction", "known_error": "Seven anion vacancies' levels were 0.2 eV from measured ones on average."}, "notes": ["Charges from +2 to −4 were calculated, in a supercell of 60 atoms whose images lie 10.1 Å apart. There, at one mean-value k-point, away from Γ, VASP relaxed 18 defect structures with PBEsol, and then, with r²SCAN, the best at each charge that the defect held. A relaxation stops, often at its first step in the second functional, once it is predicted to gain under 4 meV more in the first or 8 meV in the second, and that gain is counted. One that runs out of steps may have up to 50 meV left. The size correction (after Kumagai and Oba) uses a static permittivity of 12.3 to 13.0 by axis.", "The remaining notes are on the crystal's structure and ground state.", "r²SCAN puts Cu's and Ag's filled d levels too high, so such a compound's gap is typically 0.6 to 1.1 eV too narrow, and can close."], "caution": "Some of these results are doubtful; see the notes after them.", "structure": {"cell": {"a": 3.894, "c": 6.506}, "sites": [["Ca", "1a", 0, 0, 0], ["Cu", "2d", "1/3", "2/3", 0.3744], ["S", "2d", "1/3", "2/3", 0.7412]], "relaxed_in": "r²SCAN", "starting_structure": "a measured one from the Crystallography Open Database"}, "values": {"host_band_gap_eV": 2.95, "stable_charges": [2, 0], "further_charges_may_be_stable": true, "transition_levels": [{"charges": "+2/0", "above_valence_band_eV": 0.73, "below_conduction_band_eV": 2.22}]}, "ground_state": {"method": "r²SCAN", "program": "our DFT code", "energy_above_hull_meV_per_atom": 17, "magnetic_order": "none"}, "notes_on_the_results": {"notes": ["VASP then ran DD-RSH-CAM on seven of the defect's structures and on the perfect cell, with the atoms held. Those are the states that were stable in r²SCAN or might become so, and the hybrid hasn't tested any other charge. The valence-band top is the perfect cell's highest level, moved by r²SCAN's step from its k-point to the true top, and the gap of 3.0 eV is DD-RSH-CAM's by our DFT code. DD-RSH-CAM's share of exact exchange falls from 100% at short range to 14% at long range, which is the inverse of the crystal's electronic permittivity, and is half way between at 0.4 Å. In our tests DD-RSH-CAM gives Cu₂O its measured gap, but makes those of CuCl, CuBr and CuI 0.5 to 0.8 eV too wide.", "As the Fermi level rises through the gap, the defect's charge goes from +2 to 0. (+2/0) lies 0.73 eV above the valence-band top and 2.22 eV below the conduction-band bottom. It takes more than one electron at once, but there the charge +1 lies 0.01 eV higher, so near that a negative U isn't shown. No negative state was found to be stable in the gap (though the crossing (0/−2) lies only 0.02 eV inside the conduction band).", "Counting from the valence-band top, the study from r²SCAN's energies, in HSE06's gap of 2.4 eV, has (+2/0) at 0.52 eV; (0/−1) at 2.12 eV; (−1/−2) at 2.36 eV. That puts (+2/0) 1.90 eV, (0/−1) 0.30 eV and (−1/−2) 0.06 eV below HSE06's conduction-band bottom.", "At a charge of +2, its 4 nearest Cu (at first 2.37 Å away) move by 0.3 to 0.6 Å outwards, and its 3 nearest Ca (at first 2.81 Å away) move about 0.1 Å outwards. At a charge of 0, its 4 nearest Cu (at first 2.37 Å away) move by up to 0.2 Å outwards and 0.8 Å inwards, and its 3 nearest Ca (at first 2.81 Å away) move about 0.05 Å outwards.", "At a charge of −1, DD-RSH-CAM leaves a force of 0.8 eV/Å, net of any in the perfect cell, on an atom of a localised state that misses being stable by 0.07 eV, so that state might gain up to some tenths of an eV by relaxing.", "The remaining notes are on the crystal's structure and ground state.", "Only estimates put some other structures of this formula higher, so one may still be lower. They rest partly on a stored DFT result in our DFT code's r²SCAN+rVV10, shifted by a fit to the scale of our DFT code's r²SCAN, and partly on a structure that a learned potential relaxed, and DFT didn't."]}, "run_times": {"this_property": ["Our DFT code, r²SCAN DFPT permittivity and Born charges with their ground state (5 atoms, 196 k-points, further k-points of its own for the field's response): 44 s on 4 vCPUs (AMD EPYC).", "Our DFT code, RPA@r²SCAN dielectric matrix at one q-point with its ground state (5 atoms, 9 k-points, 767 empty bands, 150 eV screening cutoff): 8 s on 4 vCPUs (AMD EPYC).", "Our DFT code, DD-RSH-CAM single point (5 atoms, 144 k-points): 17 s on 16 vCPUs (AMD EPYC).", "Our DFT code, DD-RSH-CAM's screened stand-in single point with band energies (5 atoms, 144 k-points, bands at 2 k-points): 25 s on 16 vCPUs (AMD EPYC).", "Our DFT code, r²SCAN single point (5 atoms, 144 k-points): 5 s on 4 vCPUs (AMD EPYC).", "Our DFT code, HSE06 single point with band energies (5 atoms, 144 k-points, bands at 2 k-points): 21 s on 16 vCPUs (AMD EPYC).", "Our DFT code, r²SCAN single point with band energies (5 atoms, 243 k-points, bands at 4 k-points): 5 s on 4 vCPUs (AMD EPYC).", "Our DFT code, r²SCAN DFPT Γ-point phonons, permittivity and Born charges with their ground state (5 atoms, 196 k-points, further k-points of its own for the field's response): 46 s on 4 vCPUs (AMD EPYC).", "pydefect, finite-size charge corrections, 28 runs: 2 to 3 s each on 4 vCPUs, summing to 68 s.", "Its runs, timed or not, include those on the perfect crystal, and the semilocal search for the defect's structures."]}}